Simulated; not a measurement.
{"formula": "C14H24F4N4Ti", "space_group": "P-1", "property": "relaxed structure and formation energy", "method": {"name": "r²SCAN+rVV10", "program": "dft", "known_error": "On molecular and organic crystals with hydrogen in our tests, none with a Hubbard U, it put 14 formation energies 0.1 eV per atom below their measured enthalpies, and made volumes 5% too small, on average. Its competing phases and elements may have used any of our builds. Put on one zero, their energies agreed within 0.13 meV per atom in nine of ten, but about one magnetic run in fifty ended in another state."}, "notes": ["The hull is built from a list of measured and predicted phases of these elements, in the same method. Most of those were relaxed by a learned potential and then loosely by DFT, which in a few left the potential's cell as it was.", "In our tests the cohesive energies of 22 transition metals missed by 0.4 eV per atom on average, and a compound carries its elements' errors in proportion.", "The formation energy leaves out zero-point energy, which matters with so much hydrogen.", "The cohesive energy is relative to free atoms, and not to free molecules.", "An organic compound can lie far above the hull and still keep, since its bonds change only over high barriers.", "The groups are judged by their atoms' distances, and leave out bonds to metals.", "A label such as N1 counts that element's sites, in the structure's order.", "Our list of phases has no other structure of this formula, so none was compared.", "In a crystal of molecules, the gap in r²SCAN+rVV10 was typically 35 to 45% narrower than by G₀W₀ in our tests."], "structure": {"cell": {"a": 7.898, "b": 8.205, "c": 7.924, "alpha": 115.83, "beta": 98.64, "gamma": 113.68}, "sites": [["N", "2i", 0.353, 0.4898, 0.1859], ["N", "2i", 0.486, 0.3324, 0.2505], ["H", "2i", 0.0478, 0.2686, 0.6114], ["H", "2i", 0.059, 0.4013, 0.0548], ["H", "2i", 0.1167, 0.5323, 0.6892], ["H", "2i", 0.0915, 0.3531, 0.4444], ["H", "2i", 0.1878, 0.0854, 0.6548], ["H", "2i", 0.2222, 0.6759, 0.2504], ["H", "2i", 0.2359, 0.5763, 0.0077], ["H", "2i", 0.372, 0.0454, 0.2299], ["H", "2i", 0.4103, 0.1642, 0.8356], ["H", "2i", 0.3758, 0.0516, 0.576], ["H", "2i", 0.4054, 0.8736, 0.8212], ["H", "2i", 0.3886, 0.7451, 0.568], ["Ti", "1a", 0, 0, 0], ["C", "2i", 0.1418, 0.4036, 0.6042], ["C", "2i", 0.2089, 0.5389, 0.1209], ["C", "2i", 0.305, 0.3051, 0.172], ["C", "2i", 0.3493, 0.1572, 0.6976], ["C", "2i", 0.3555, 0.4717, 0.6907], ["C", "2i", 0.4408, 0.3707, 0.7313], ["C", "2i", 0.517, 0.1791, 0.2731], ["F", "2i", 0.049, 0.9573, 0.2084], ["F", "2i", 0.1222, 0.8555, 0.882]], "relaxed_in": "r²SCAN+rVV10", "before_relaxation": {"source": "a measured one from the Crystallography Open Database", "space_group": "P-1", "cell": {"a": 7.976, "b": 8.302, "c": 8.31, "alpha": 116.76, "beta": 97.3, "gamma": 113.6}, "sites": [["N", "2i", 0.352, 0.4798, 0.1792], ["N", "2i", 0.4769, 0.3189, 0.2392], ["H", "2i", 0.0687, 0.2796, 0.577], ["H", "2i", 0.0808, 0.4122, 0.0505], ["H", "2i", 0.1253, 0.5173, 0.674], ["H", "2i", 0.1348, 0.3942, 0.4675], ["H", "2i", 0.2051, 0.0947, 0.6208], ["H", "2i", 0.2214, 0.6507, 0.2258], ["H", "2i", 0.2486, 0.5713, 0.0239], ["H", "2i", 0.3715, 0.0357, 0.1988], ["H", "2i", 0.3757, 0.1703, 0.8049], ["H", "2i", 0.3958, 0.0845, 0.5997], ["H", "2i", 0.4174, 0.873, 0.8131], ["H", "2i", 0.4387, 0.7833, 0.6085], ["Ti", "1a", 0, 0, 0], ["C", "2i", 0.155, 0.4125, 0.5936], ["C", "2i", 0.214, 0.533, 0.1144], ["C", "2i", 0.3019, 0.2941, 0.1586], ["C", "2i", 0.3467, 0.1637, 0.6844], ["C", "2i", 0.3662, 0.4845, 0.6903], ["C", "2i", 0.4426, 0.3776, 0.7265], ["C", "2i", 0.5, 0.1615, 0.2554], ["F", "2i", 0.0463, 0.9574, 0.195], ["F", "2i", 0.1081, 0.8463, 0.875]]}}, "values": {"formation_energy_eV_per_atom": -0.48, "energy_above_hull_meV_per_atom": 143, "cohesive_energy_eV_per_atom": 4.56, "band_gap_eV": 2.56, "gap_is_direct": true, "least_direct_gap_eV": 2.56, "density_g_per_cm3": 1.59, "volume_Å3_per_atom": 8.28, "magnetic_order": "none", "covalent_groups_of_non_metals_per_formula_unit": {"C7H12N2": 2}, "dimensions_of_bonding": 0, "is_polar": false, "nearest_neighbours_Å": {"H–C": 1.08, "N–C": 1.35, "C–C": 1.36, "Ti–F": 1.85}, "neighbours": {"N1 and N2": "3 C at 1.35 to 1.45 Å", "H1, H2, H3, H4, H5, H6, H7, H8, H9, H10, H11 and H12": "1 C at 1.08 to 1.10 Å", "Ti": "4 F at 1.85 Å and 2 C at 2.26 Å [TiF₄C₂ octahedron]", "C1 and C4": "3 H at 1.09 to 1.10 Å and 1 C at 1.48 Å", "C2 and C7": "3 H at 1.08 to 1.09 Å and 1 N at 1.45 Å", "C3": "2 N at 1.35 Å (104° apart) and 1 Ti at 2.26 Å", "C5 and C6": "2 C at 1.36 to 1.48 Å and 1 N at 1.39 Å", "F1 and F2": "1 Ti at 1.85 Å"}, "lowest_mixture_of_other_formulas": [{"formula": "CH4", "space_group": "I-43m", "share_of_atoms": 0.31, "formation_energy_eV_per_atom": -0.258, "structure_is_from": "the Materials Project"}, {"formula": "NH4F·NH3", "space_group": "Pca2_1", "share_of_atoms": 0.264, "formation_energy_eV_per_atom": -0.725, "structure_is_from": "the Materials Project"}, {"formula": "C", "share_of_atoms": 0.236}, {"formula": "(NH4)2TiF6", "space_group": "P-3m1", "share_of_atoms": 0.166, "formation_energy_eV_per_atom": -1.829, "structure_is_from": "the Materials Project"}, {"formula": "Ti9N10", "space_group": "P-1", "share_of_atoms": 0.024, "formation_energy_eV_per_atom": -1.958, "structure_is_from": "our own calculations"}], "energy_above_that_mixture_meV_per_atom": 143}, "measured": ["Measured at 203 K: a = 7.976 Å, b = 8.302 Å, c = 8.310 Å, α = 116.76°, β = 97.30° and γ = 113.60° (Inorganic Chemistry, 2008; COD 4304267). The relaxed volume is 6.8% smaller. In the measured cell, the relaxed fractional coordinates put every atom but H within 0.17 Å of its measured place, and every H within 0.39 Å. A measured place of H is often rough, above all where it was found with X-rays, which hardly see H and put it too near the atom that it is bonded to.", "Measured: volume 8.88 Å³/atom (203 K, diffraction)."], "notes_on_the_results": {"notes": ["DFT reaches this structure both by itself and after a learned potential has taken the relaxation's first steps. No distortion of lower symmetry was looked for, except any that an order of spins or orbitals brings, so the crystal may be unstable against one.", "Its volume ends 7% smaller than in the measured structure from which it began. The calculation leaves out thermal and zero-point expansion.", "The strongest bonds, judged by their lengths, form separate TiC₁₄N₄H₂₄F₄ groups, and the shortest contact between those is H–F at 2.23 Å. Between atoms other than H it is C–F at 3.21 Å.", "The formation energy is relative to N₂ molecules, H₂ molecules, ω-Ti (lower in r²SCAN+rVV10 than its usual form), graphite and F₂ molecules.", "No moments survive from a start with parallel spins.", "The band gap is direct, at the zone-boundary point k = (0.5, 0, −0.5). The valence bands are as high at the zone-boundary point k = (0, 0, 0.5), to within 0.01 eV. The conduction bands are as low at the zone-boundary point k = (0.5, −0.5, 0.5), to within 0.01 eV. Here k is in the reciprocal axes of the conventional cell."]}, "run_times": {"relaxation_and_ground_state": ["The learned potential PET-MAD, first guess at the structure, which DFT may not use (47 atoms): 26 s on 4 vCPUs (AMD EPYC).", "r²SCAN+rVV10 single point, 2 runs (47 atoms, 3×3×3 k-mesh, spin-polarised): 8 to 10 s each on 16 vCPUs (AMD EPYC).", "r²SCAN+rVV10 relaxation, 4 runs (47 atoms): from 11 s (3×3×3 k-mesh, 4 steps) to 24 s (3×3×3 k-mesh, 15 steps) on 16 vCPUs (AMD EPYC), summing to 72 s.", "r²SCAN+rVV10 single point with band energies, 2 runs (47 atoms, 3×3×3 k-mesh): 10 s (bands at 53 k-points) and 12 s (bands at 126 k-points) on 16 vCPUs (AMD EPYC).", "Together these used 32 vCPU-minutes."]}}